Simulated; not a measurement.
{"formula": "Ni2Si(P2O7)2", "space_group": "C2/c", "property": "lattice thermal conductivity", "of": {"temperature_K": 300}, "method": {"name": "the phonons' Boltzmann equation with three-phonon, four-phonon and isotope scattering but none by spins, and wave-like tunnelling between branches, on forces from r²SCAN+U", "program": "The DFT code, phono3py 4.13 and FourPhonon 1.3, with our own scripts for the force constants", "known_error": "In our test of r²SCAN near 300 K on 44 crystals that are bonded in three dimensions, it lay typically 13% above single crystals' measured values and 50% above polycrystals', and one in ten was off by a factor of 2. None of those was a metal or a magnet, or held hydrogen."}, "notes": ["The conductivity is a mean over directions, for the perfect lattice as it is at 0 K, whether or not that survives to this temperature.", "The force constants were fitted to the forces in 70 randomly displaced supercells, with Born charges found by perturbation theory with PBEsol+U, on the crystal as relaxed in that, with a U of 6.2 eV on Ni.", "The forces are those of the antiferromagnetic state that was calculated, at 0 K. Heat that the spins carry is left out, and so is their scattering of phonons. That scattering would lower the lattice's part, above all where the spins are disordered. In our test at 300 K, MnF₂, MnO and MnTe, and NiO and Fe₂O₃ with a U, came out at 0.7 to 1.4 times their measured conductivities, but Cr₂O₃ at 3.4 times.", "The strongest bonds set the cubic forces' share, which says little of a loosely held atom.", "The carriers' medians are weighted by the heat that each mode carries, and that of the free path needn't be the product of the other two. These medians follow whichever modes still carry the heat, so more scattering can raise them.", "Branches are counted from the lowest at each wavevector.", "The phonons' mesh has 126 wavevectors, and a listed mode's share of the heat is that of all its equivalent wavevectors together. The modes nearest Γ also stand for the longer waves that the mesh misses, so their shares, and those of the lowest frequencies, depend on the mesh. The four-phonon rates are sampled at random, so the lifetime and share of a mode that is scattered mostly that way can be far off.", "Tunnelling between branches is in the conductivity, and is left out of the shares of the heat and of the medians.", "The grains' walls are taken to scatter every phonon.", "An element's sites are numbered in the order in which the structure lists them.", "The heat capacity and the diffusivity too are the vibrations' alone.", "Wavevectors q are in the reciprocal axes of the conventional cell.", "The remaining notes are on the crystal's structure and ground state.", "In our tests on oxides of divalent Mn or Ni, the gap in r²SCAN with a U was mostly too narrow, by up to 1.8 eV.", "r²SCAN+U can choose the wrong magnetic order, or give one to a crystal that really has none."], "caution": "Some of these results are doubtful; see the notes after them.", "structure": {"cell": {"a": 16.93, "b": 4.91, "c": 12.22, "beta": 103.63}, "sites": [["Ni", "8f", 0.2476, 0.1498, 0.129], ["Si", "4e", 0, 0.8385, 0.25], ["P", "8f", 0.1267, 0.3683, 0.6365], ["P", "8f", 0.1365, 0.1663, 0.4158], ["O", "8f", 0.0456, 0.353, 0.6776], ["O", "8f", 0.0642, 0.0299, 0.3318], ["O", "8f", 0.0955, 0.2172, 0.5186], ["O", "8f", 0.1442, 0.3404, 0.1201], ["O", "8f", 0.1544, 0.4305, 0.3678], ["O", "8f", 0.1946, 0.1968, 0.7073], ["O", "8f", 0.2056, 0.0318, 0.9553]], "relaxed_in": "r²SCAN+U (U = 2.4 eV on Ni)", "starting_structure": "a measured one from the Crystallography Open Database"}, "values": {"conductivity_W_per_m_K": 3.1, "conductivity_by_axis_W_per_m_K": null, "principal_conductivities_W_per_m_K": null, "isotopically_pure_conductivity_W_per_m_K": 3.1, "conductivity_in_100_nm_grains_W_per_m_K": 2.5, "frequency_below_which_heat_is_carried_in_100_nm_grains_cm-1": {"50%": 80, "90%": 279}, "percent_of_heat_by_the_lowest_three_branches_in_100_nm_grains": 53, "lattice_thermal_diffusivity_mm2_per_s": 1.4, "isochoric_heat_capacity_MJ_per_m3_K": 2.2, "heat_carriers": {"median_free_path_nm": 19, "median_speed_km_per_s": 2.9, "median_lifetime_ps": 5.6, "percent_of_heat_capacity_that_carries_half_the_heat": 0.8}, "frequency_below_which_heat_is_carried_cm-1": {"50%": 65, "90%": 245}, "percent_of_heat_by_frequency_cm-1": {"0 to 50": 36, "50 to 100": 34, "100 to 150": 12, "150 to 200": 5, "200 to 250": 4, "250 to 300": 2, "300 to 350": 1, "350 to 400": 1, "400 to 450": 1, "over 450": 4}, "percent_of_heat_by_branch": {"1": 22, "2": 26, "3": 14, "4": 4, "5": 3, "6": 2, "7 to 126": 28}, "modes_that_carry_the_most_heat": [{"branch": 3, "at": "q = (1/3, 0, 0)", "equivalent_wavevectors": 2, "frequency_cm-1": 44, "speed_km_per_s": 6.1, "lifetime_ps": 22, "percent_of_heat": 5.7}, {"branch": 1, "at": "q = (1/3, 1/7, 0)", "equivalent_wavevectors": 4, "frequency_cm-1": 42, "speed_km_per_s": 3.3, "lifetime_ps": 26, "percent_of_heat": 5.2}, {"branch": 2, "at": "q = (0, 1/7, 0)", "equivalent_wavevectors": 2, "frequency_cm-1": 41, "speed_km_per_s": 3.9, "lifetime_ps": 19, "percent_of_heat": 3.4}, {"branch": 1, "at": "q = (1/3, 0, 0)", "equivalent_wavevectors": 2, "frequency_cm-1": 27, "speed_km_per_s": 3.4, "lifetime_ps": 37, "percent_of_heat": 3.0}, {"branch": 2, "at": "q = (1/3, 0, 0)", "equivalent_wavevectors": 2, "frequency_cm-1": 30, "speed_km_per_s": 4.2, "lifetime_ps": 22, "percent_of_heat": 2.8}, {"branch": 1, "at": "q = (0, 1/7, 1/3)", "equivalent_wavevectors": 4, "frequency_cm-1": 49, "speed_km_per_s": 3.3, "lifetime_ps": 12, "percent_of_heat": 2.5}, {"branch": 2, "at": "q = (1/3, 1/7, 0)", "equivalent_wavevectors": 4, "frequency_cm-1": 46, "speed_km_per_s": 3.8, "lifetime_ps": 9.3, "percent_of_heat": 2.4}, {"branch": 2, "at": "q = (0, 0, 1/3)", "equivalent_wavevectors": 2, "frequency_cm-1": 40, "speed_km_per_s": 4.0, "lifetime_ps": 12, "percent_of_heat": 2.3}], "heat_capacity_weighted_anharmonic_linewidth_percent_of_frequency": 2.0, "cubic_forces_at_classical_thermal_displacements_percent_of_harmonic": 13, "four_phonon_percent_of_heat_carrying_phonons_scattering": 15, "tunnelling_percent_of_conductivity": 21}, "ground_state": {"method": "r²SCAN+U", "program": "dft", "energy_above_hull_meV_per_atom": 0, "magnetic_order": "antiferromagnetic"}, "notes_on_the_results": {"notes": ["The direction of the lowest principal value lies 29° from the normal to a and b.", "The values by direction aren't settled, since the mesh of phonons is too coarse for them.", "The conductivity would be 17% higher without four-phonon scattering, and unchanged in the relaxation-time approximation.", "Our own correction for the longest sound waves, which phono3py's mesh samples poorly, gives 13% of the conductivity.", "Tunnelling isn't calculated again for the mean values without four-phonon scattering, with one isotope of each element and in grains, but is held at 0.65 W/(m K).", "By the fitted force constants, the lowest optical mode at Γ is 57 cm⁻¹, with 61% of its kinetic energy on O (25% on O2 and 12% on O1), 21% on Ni and 16% on P (12% on P1); and the lowest mode of the waves that double the cell, at the zone-boundary point q = (1, 0, 0), is 41 cm⁻¹, with 49% of its kinetic energy on O, 26% on Ni and 25% on P (14% on P1 and 12% on P2).", "A separate calculation of its harmonic spectrum, by frozen waves, found no imaginary mode at its own wavevectors."]}, "run_times": {"this_property": ["Drawing of randomly displaced supercells: 7 s on 4 vCPUs (AMD EPYC).", "r²SCAN+U single point, 74 runs (spin-polarised): from 22 s (126 atoms, 2 k-points) to 3.2 min (210 atoms, 3 k-points) on 16 vCPUs, summing to 83 min.", "PBEsol+U single point, 2 runs (42 atoms, spin-polarised): 12 s (25 k-points) and 46 s (96 k-points) on 16 vCPUs (AMD EPYC).", "PBEsol+U relaxation (42 atoms, 25 k-points, spin-polarised, 7 steps): 34 s on 16 vCPUs (AMD EPYC).", "PBEsol+U single point with band energies, 2 runs (42 atoms, 96 k-points, spin-polarised): 60 s (bands at 47 k-points) and 98 s (bands at 106 k-points) on 16 vCPUs (AMD EPYC).", "PBEsol+U DFPT permittivity and Born charges with their ground state (42 atoms, 25 k-points, spin-polarised): 11 min on 16 vCPUs (AMD EPYC).", "phono3py and FourPhonon, phonon Boltzmann transport with three-phonon scattering and randomly sampled four-phonon processes, after a fit of force constants to given forces (42 atoms, 126 three-phonon q-points): 20 min on 16 vCPUs (AMD EPYC).", "Together these used 32 vCPU-hours."]}}